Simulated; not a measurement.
{"formula": "Y3NbO7", "space_group": "C222_1", "property": "orbital make-up of the electronic states", "method": {"name": "r²SCAN, with Löwdin's projections of the states", "program": "our DFT code", "known_error": "In our tests on 61 crystals, our DFT code and VASP agreed within 0.05 eV on a centre and 1 point on a share nine times in ten, but another choice of orbitals often changes a share by 10 to 60% of itself, and typically moves a centre by 0.1 eV, or by 0.3 for an early metal's d and 0.7 for a metal's p."}, "notes": ["Our DFT code projects the states on free atoms' orbitals, made orthogonal by Löwdin's method, and our own script averages over energy, so counts and shares are approximate.", "A shell's centre is the mean energy of the middle 80% of its filled states, over all its element's atoms, and its marks are the means around their 10% and 90% points. Its count includes its share of the bonds, so a formally empty shell has one too.", "What a shell has below the lowest energy that is counted, as in the 2s bands of N, O and F, is left out, so its count can be short.", "Energies are from the valence-band top, and states are counted down to −12 eV. A shell may have gaps between its marks, so its centre is a mean and needn't be a level. Weight in a distant band can pull a mark far out, and the centre too.", "The shares of the highest filled and the lowest empty state are means over any states that are degenerate with them. Those within 0.3 eV can differ, since a flatter band nearby can outweigh that state.", "The rest of the states lies in shells that aren't named, such as most elements' outer s, or in no orbital, as between the atoms. Most metals' empty p shells aren't projected on, so their neighbours' counts and shares take in part of that weight.", "The d shell of Y is wide enough to take in part of the neighbours' states, so its weight in the filled states can be too high.", "The remaining notes are on the crystal's structure and ground state.", "In a wide-gap oxide of Ti, V, Nb, Ta, Mo or W, the gap in r²SCAN is typically 0 to 15% below the measured edge of absorption, by our tests."], "structure": {"cell": {"a": 7.514, "b": 10.486, "c": 7.428}, "sites": [["Y", "4a", 0.0353, 0, 0], ["Y", "8c", 0.2322, 0.2681, 0.759], ["Nb", "4a", 0.5024, 0, 0], ["O", "4b", 0, 0.1289, 0.25], ["O", "4b", 0, 0.5691, 0.25], ["O", "4b", 0, 0.8604, 0.25], ["O", "8c", 0.1787, 0.372, 0.0447], ["O", "8c", 0.2057, 0.3769, 0.4767]], "relaxed_in": "r²SCAN", "starting_structure": "a calculated one from the Alexandria database"}, "values": {"filled_shells": {"Y 4d": {"electrons_per_atom": 1.1, "centre_eV": -2.42, "lower_mark_eV": -4.1, "upper_mark_eV": -1.0}, "Nb 4d": {"electrons_per_atom": 2.5, "centre_eV": -3.99, "lower_mark_eV": -5.1, "upper_mark_eV": -2.2}, "O 2p": {"electrons_per_atom": 4.9, "centre_eV": -2.04, "lower_mark_eV": -4.1, "upper_mark_eV": -0.6}}, "shares_within_0.3_eV_of_the_valence_band_top_percent": {"O 2p": 94, "Y 4d": 3, "the rest": 3}, "shares_within_0.3_eV_of_the_conduction_band_bottom_percent": {"Nb 4d": 76, "O 2p": 16, "Y 4d": 5, "the rest": 3}, "shares_of_the_highest_filled_state_percent": {"O 2p": 96, "Y 4d": 1, "the rest": 2}, "shares_of_the_lowest_empty_state_percent": {"Nb 4d": 79, "O 2p": 13, "Y 4d": 7, "the rest": 1}}, "ground_state": {"method": "r²SCAN", "program": "our DFT code", "energy_above_hull_meV_per_atom": 7, "magnetic_order": "none"}, "run_times": {"this_property": ["Our DFT code, r²SCAN single point with density of states (22 atoms, 4×4×4 k-mesh, 648-point k-mesh for the density of states): 47 s on 16 vCPUs (AMD EPYC)."]}}